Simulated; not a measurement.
{"formula": "LiAl5S8", "space_group": "F-43m", "property": "refractive index and optical absorption", "method": {"name": "r²SCAN by independent particles, moved to HSE06's gap, without excitons, local fields, phonons or spin–orbit coupling", "program": "dft", "known_error": "In our tests on 54 crystals with direct gaps over 1.2 eV, it missed the refractive index measured below the gap by 3% on average, while Abbe numbers were about a quarter too high, and absorption near the edge was often only half the measured."}, "notes": ["The onsets share the error of HSE06's gap. In our tests on 150 semiconductors to which it gave 1 to 4 eV, HSE06 missed the measured gap by 0.3 eV on average, and was up to about 1 eV too narrow in ionic ones.", "The remaining notes are on the crystal's structure and ground state.", "The gap in r²SCAN is typically 20 to 30% too narrow, by our tests."], "values": {"refractive_index_at_long_wavelengths": 2.33, "electronic_permittivity": 5.45, "refractive_index_at_589_nm": 2.42, "abbe_number": 23, "onset_of_direct_absorption_at_1_per_μm_eV": 3.86, "onset_above_band_gap_eV": 0.71, "onset_of_direct_absorption_at_10_per_μm_eV": 5.02, "direct_absorption_at_589_nm_per_μm": 0, "efficiency_of_an_ideal_solar_cell_0.5_μm_thick_by_direct_absorption_percent": 0.7}, "structure": {"cell": {"a": 10.007}, "sites": [["Li", "4a", 0, 0, 0], ["Al", "4c", 0.25, 0.25, 0.25], ["Al", "16e", 0.6324, 0.6324, 0.6324], ["S", "16e", 0.3834, 0.3834, 0.3834], ["S", "16e", 0.8671, 0.8671, 0.8671]], "relaxed_in": "r²SCAN", "starting_structure": "a calculated one from the Alexandria database"}, "ground_state": {"method": "r²SCAN", "program": "dft", "energy_above_hull_meV_per_atom": 5, "magnetic_order": "none"}, "notes_on_the_results": {"notes": ["Every transition is moved up by 0.52 eV, which makes the least direct gap 3.15 eV, as in HSE06. That is also its band gap.", "The transition across r²SCAN's least direct gap, at Γ, is forbidden or nearly so: its Kane energy 2|p|²/m is under 0.01 eV. The first transition at that point whose mean Kane energy is 1 eV or more lies 0.30 eV higher.", "Direct absorption that is under 1 per μm, but can still matter in a thick piece, begins at the least direct gap of 3.15 eV.", "Up to 10 eV, the mean ε₂, smoothed by 0.1 eV, has peaks of 14 at 7.4 eV and 12 at 8.3 eV.", "Sunlight (AM1.5G) offers 1.2 mA/cm² above the band gap of 3.15 eV, of which a film 500 nm thick on a mirror, with no reflection at its front, absorbs 0.3. With only the radiative loss of a perfect absorber with that gap, a film's efficiency would be 0.7%."]}, "run_times": {"this_property": ["HSE06 single point with band energies (14 atoms, 4×4×4 k-mesh, bands at 1 k-point): 18 s on 16 vCPUs (AMD EPYC).", "r²SCAN single point with independent-particle optics, 2 runs (14 atoms, 4×4×4 k-mesh): 15 s (1 k-point for the optics, 25 empty bands) and 30 s (50 empty bands, k·p interpolation between the k-points) on 4 vCPUs.", "Together these used 7.8 vCPU-minutes."]}}